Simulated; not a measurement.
{"formula": "CaSb4O4(SO4)2(OH)2·2H2O", "space_group": "C2/c", "property": "band gap", "method": {"name": "HSE06, without phonons or spin–orbit coupling, but for the values that name the coupling", "program": "dft", "known_error": "In our tests on crystals other than halides to which it gave 4 to 6 eV, HSE06 missed 14 measured band gaps by 0.4 eV on average, nearly always too narrow, and 28 edges of absorption by as much, either way."}, "notes": ["The change that spin–orbit coupling makes to the gap is from HSE06 made self-consistent with it.", "Coordinates of k are in the reciprocal axes of the conventional cell."], "values": {"band_gap_eV": 4.94, "gap_type": "direct", "valence_top_at": "Γ", "conduction_bottom_at": "Γ", "least_direct_gap_eV": 4.94, "band_gap_with_spin_orbit_eV": 4.9, "least_direct_gap_with_spin_orbit_eV": 4.9}, "structure": {"cell": {"a": 24.43, "b": 5.539, "c": 10.154, "beta": 95.03}, "sites": [["Ca", "4e", 0, 0.1894, 0.25], ["Sb", "8f", 0.1838, 0.05, 0.238], ["Sb", "8f", 0.2068, 0.5012, 0.4909], ["H", "8f", 0.0522, 0.4068, 0.6058], ["H", "8f", 0.0545, 0.3421, 0.7577], ["H", "8f", 0.1199, 0.422, 0.2188], ["S", "8f", 0.0788, 0.0194, 0.4779], ["O", "8f", 0.0468, 0.1364, 0.8813], ["O", "8f", 0.0557, 0.4764, 0.6951], ["O", "8f", 0.06, 0.2711, 0.4511], ["O", "8f", 0.0712, 0.0501, 0.1153], ["O", "8f", 0.1389, -0.0013, 0.9609], ["O", "8f", 0.1601, 0.3901, 0.2332], ["O", "8f", 0.2379, 0.1797, 0.3848], ["O", "8f", 0.2385, 0.1818, 0.1113]], "relaxed_in": "r²SCAN+rVV10", "starting_structure": "a measured one from the Crystallography Open Database"}, "ground_state": {"method": "r²SCAN+rVV10", "program": "dft", "energy_above_hull_meV_per_atom": 0, "band_gap_eV": 4.14, "band_gap_with_spin_orbit_eV": 4.09, "magnetic_order": "none"}, "notes_on_the_results": {"notes": ["The valence bands are as high at the zone-boundary point k = (1, 0, 0), to within 0.01 eV."]}, "run_times": {"this_property": ["HSE06 single point with band energies (58 atoms, 10 k-points, bands at 5 k-points): 33 s on 32 vCPUs (AMD EPYC).", "HSE06 single point with band energies (58 atoms, 6 k-points, bands at 2 k-points): 39 s on 16 vCPUs (AMD EPYC).", "HSE06+SOC single point with band energies (58 atoms, 6 k-points, bands at 2 k-points): 3.4 min on 32 vCPUs (AMD EPYC).", "Together these used 2.3 vCPU-hours."]}}